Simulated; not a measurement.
{"series": "The ions of Si(OH)₂₋ₙ(OEt)ₙ, in the gas", "what_changes": "the number of OH ligands that OEt replaces, n", "about": "These values are gathered from the members' own records, and the series may have further members that aren't given here. A pair of members is compared in the methods that have both. The methods disagree on it if two put it in opposite orders, each by more than any stated margin, and it's otherwise too close to tell if one is within that margin. Signs are counted likewise. A percentage is null where the mean size is within the margin. Agreement between methods doesn't show that they're right.", "quantities": [{"quantity": "the vertical ionisation energy, in eV", "methods_and_checks": ["Single points in PySCF, in a triple-zeta basis with diffuse functions (quadruple zeta for CCSD(T)), on ωB97X-D3(BJ) structures, with a shared spin–orbit shift and, unless the value is vertical, zero-point energy. A member may never have been made. The check that follows covers only the members that are marked as within it. On 58 measured vertical ionisation energies of main-group molecules (all closed-shell, and mostly halides, hydrides and organics), ωB97M-V is off by a mean of 0.14 eV (1.3%), which passes the limit of 3% that was set beforehand, as do its trends."], "members": [{"member": "Si(OH)2", "ωB97M-V": 9.74, "PBE0-D3(BJ)": 9.58, "r²SCAN-D4": 9.42, "B2GP-PLYP-D3(BJ)": 9.63, "CCSD(T)": 9.77}, {"member": "Si(OH)(OEt)", "ωB97M-V": 9.35, "PBE0-D3(BJ)": 9.15, "r²SCAN-D4": 8.99, "B2GP-PLYP-D3(BJ)": 9.2, "CCSD(T)": 9.36}, {"member": "Si(OEt)2", "ωB97M-V": 9.08, "PBE0-D3(BJ)": 8.86, "r²SCAN-D4": 8.71, "B2GP-PLYP-D3(BJ)": 8.93, "CCSD(T)": 9.09}], "agreement": {"margin": 0.05, "all methods": {"on_each_member's_sign": {"agree": 3, "disagree": 0}, "on_each_pair's_order": {"agree": 3, "disagree": 0}}, "PBE0-D3(BJ) against ωB97M-V": {"on_each_member's_sign": {"agree": 3, "disagree": 0}, "on_each_pair's_order": {"agree": 3, "disagree": 0}, "mean_difference": -0.193, "mean_absolute_difference_as_percent_of_the_mean_size": 2.1, "mean_absolute_difference_in_changes_between_members_as_percent_of_their_mean_size": 9.1}, "r²SCAN-D4 against ωB97M-V": {"on_each_member's_sign": {"agree": 3, "disagree": 0}, "on_each_pair's_order": {"agree": 3, "disagree": 0}, "mean_difference": -0.35, "mean_absolute_difference_as_percent_of_the_mean_size": 3.7, "mean_absolute_difference_in_changes_between_members_as_percent_of_their_mean_size": 7.6}, "B2GP-PLYP-D3(BJ) against ωB97M-V": {"on_each_member's_sign": {"agree": 3, "disagree": 0}, "on_each_pair's_order": {"agree": 3, "disagree": 0}, "mean_difference": -0.137, "mean_absolute_difference_as_percent_of_the_mean_size": 1.5, "mean_absolute_difference_in_changes_between_members_as_percent_of_their_mean_size": 6.1}, "CCSD(T) against ωB97M-V": {"on_each_member's_sign": {"agree": 3, "disagree": 0}, "on_each_pair's_order": {"agree": 3, "disagree": 0}, "mean_difference": 0.0167, "mean_absolute_difference_as_percent_of_the_mean_size": 0.2, "mean_absolute_difference_in_changes_between_members_as_percent_of_their_mean_size": 3.0}}}, {"quantity": "the adiabatic ionisation energy, in eV", "methods_and_checks": ["Single points in PySCF, in a triple-zeta basis with diffuse functions (quadruple zeta for CCSD(T)), on ωB97X-D3(BJ) structures, with a shared spin–orbit shift and, unless the value is vertical, zero-point energy. A member may never have been made. Each ion has the lowest form that any start reached. Other isomers weren't searched for, and may lie lower. The check that follows covers only the members that are marked as within it. On 34 measured adiabatic ionisation energies of main-group molecules (mostly small hydrides, halides and alkyls, and none of Ga, In, Sn or Zn), ωB97M-V is off by a mean of 0.16 eV (1.6%), which passes the limit of 3% that was set beforehand, as do its trends."], "members": [{"member": "Si(OH)2", "ωB97M-V": 9.12, "PBE0-D3(BJ)": 8.94, "r²SCAN-D4": 8.79, "B2GP-PLYP-D3(BJ)": 8.99, "CCSD(T)": 9.14}, {"member": "Si(OH)(OEt)", "ωB97M-V": 8.7, "PBE0-D3(BJ)": 8.5, "r²SCAN-D4": 8.35, "B2GP-PLYP-D3(BJ)": 8.55, "CCSD(T)": 8.72}, {"member": "Si(OEt)2", "ωB97M-V": 8.37, "PBE0-D3(BJ)": 8.15, "r²SCAN-D4": 8.01, "B2GP-PLYP-D3(BJ)": 8.22, "CCSD(T)": 8.4}], "agreement": {"margin": 0.05, "all methods": {"on_each_member's_sign": {"agree": 3, "disagree": 0}, "on_each_pair's_order": {"agree": 3, "disagree": 0}}, "PBE0-D3(BJ) against ωB97M-V": {"on_each_member's_sign": {"agree": 3, "disagree": 0}, "on_each_pair's_order": {"agree": 3, "disagree": 0}, "mean_difference": -0.2, "mean_absolute_difference_as_percent_of_the_mean_size": 2.3, "mean_absolute_difference_in_changes_between_members_as_percent_of_their_mean_size": 5.3}, "r²SCAN-D4 against ωB97M-V": {"on_each_member's_sign": {"agree": 3, "disagree": 0}, "on_each_pair's_order": {"agree": 3, "disagree": 0}, "mean_difference": -0.347, "mean_absolute_difference_as_percent_of_the_mean_size": 4.0, "mean_absolute_difference_in_changes_between_members_as_percent_of_their_mean_size": 4.0}, "B2GP-PLYP-D3(BJ) against ωB97M-V": {"on_each_member's_sign": {"agree": 3, "disagree": 0}, "on_each_pair's_order": {"agree": 3, "disagree": 0}, "mean_difference": -0.143, "mean_absolute_difference_as_percent_of_the_mean_size": 1.6, "mean_absolute_difference_in_changes_between_members_as_percent_of_their_mean_size": 2.7}, "CCSD(T) against ωB97M-V": {"on_each_member's_sign": {"agree": 3, "disagree": 0}, "on_each_pair's_order": {"agree": 3, "disagree": 0}, "mean_difference": 0.0233, "mean_absolute_difference_as_percent_of_the_mean_size": 0.3, "mean_absolute_difference_in_changes_between_members_as_percent_of_their_mean_size": 1.3}}}, {"quantity": "the peak of the total cross section for ionisation by electrons, in Å²", "methods_and_checks": ["The binary-encounter-Bethe (BEB) model, on PySCF's Hartree–Fock orbitals with its threshold moved to DFT's ionisation energy, or on G₀W₀'s levels from ωB97X-D3(BJ). Both have core potentials beyond Ne. On 13 measured peak cross sections of main-group molecules (etchants, CO2 and halides of Si, Ga, Ge and Sn), BEB on Hartree–Fock's levels is off by a mean of 1.54 Å² (20.6%), and it misses the limits that were set beforehand (20% in values, 50% in their differences, and 85% of those with the right sign). On those 13, BEB on G₀W₀'s levels is off by 22.7%, and misses the limits too. On 7 more (alcohols, oxides of nitrogen and C2H2), which are too few to judge, the two are off by 12.5% and 20.6%, or 16.1% and 19.5% with a rough value for SiMe4."], "members": [{"member": "Si(OH)2", "BEB on Hartree–Fock's levels": 6.37, "BEB on G₀W₀'s levels": 7.09}, {"member": "Si(OH)(OEt)", "BEB on Hartree–Fock's levels": 11.3, "BEB on G₀W₀'s levels": 12.7}, {"member": "Si(OEt)2", "BEB on Hartree–Fock's levels": 16.2, "BEB on G₀W₀'s levels": 18.3}], "agreement": {"BEB on G₀W₀'s levels against BEB on Hartree–Fock's levels": {"on_each_member's_sign": {"agree": 3, "disagree": 0}, "on_each_pair's_order": {"agree": 3, "disagree": 0}, "mean_difference": 1.41, "mean_absolute_difference_as_percent_of_the_mean_size": 12.5, "mean_absolute_difference_in_changes_between_members_as_percent_of_their_mean_size": 14.0}}}, {"quantity": "the mean static electronic polarisability, in Å³", "methods_and_checks": ["ωB97M-V without its VV10 term, in PySCF, with all electrons in x2c-TZVPPall and diffuse functions. The polarisability is the electronic part alone, from the dipole in small static fields. The check that follows covers only the members that are marked as within it. On 16 measured polarisabilities (of hydrides, halides, three metallocenes and OsO4), ωB97M-V is off by a mean of 0.31 Å³ (3.6%), which passes the limit of 6% that was set beforehand, as do its trends."], "members": [{"member": "Si(OH)2", "ωB97M-V": 5.88}, {"member": "Si(OH)(OEt)", "ωB97M-V": 9.47}, {"member": "Si(OEt)2", "ωB97M-V": 13.2}]}]}